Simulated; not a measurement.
{"formula": "K2Ca(CO3)2", "space_group": "R-3m", "property": "the elastic constants, and the bulk, shear and Young's moduli", "method": {"name": "small strains, starting from the crystal as relaxed in PBE", "program": "our DFT code", "run_in": "PBE", "as_run": ["Our DFT code strained the relaxed crystal, in PBE."], "by_quantity": ["bulk modulus: PBE, Hill's mean"], "in_general": "The cell is strained slightly along each independent direction, its atoms are relaxed, and the elastic constants are read from the stresses, in the ground state's own method and magnetic order. The moduli are Hill's means for a dense polycrystal at 0 K. They say how a perfect crystal gives at first, and nothing of when it yields or breaks. Our DFT code, VASP or ABINIT gives the forces and stresses, and our own scripts fit the constants to them. Outside our DFT code they also relax the atoms, and they correct VASP's stress for its cutoff."}, "notes": ["Our DFT code strained the relaxed crystal, in PBE."], "caution": "Some of these results are doubtful; see the notes after them.", "values": {"bulk_modulus_in_GPa": 41, "shear_modulus_in_GPa": 21, "Young's_modulus_in_GPa": 54}, "structure": {"cell": {"a": 5.433, "c": 18.624}, "sites": [["K", "6c", 0, 0, 0.2102], ["Ca", "3a", 0, 0, 0], ["C", "6c", 0, 0, 0.4107], ["O", "18h", 0.1379, 0.8621, 0.5887]], "relaxed_in": "PBE", "starting_structure": "a measured one from the Crystallography Open Database"}, "notes_on_the_results": {"notes": ["Elastic constants in GPa (atoms relaxed under strains of about 1%, x along a and y in the plane of a and b): C₁₁ = 107, C₁₂ = 32.0, C₁₃ = 21.0, C₃₃ = 43.3, C₄₄ = 12.6, C₁₄ = −6.7.", "A polycrystal, by Hill's mean: bulk modulus 40.6 GPa, shear modulus 21.0 GPa, Young's modulus 53.8 GPa, Poisson's ratio 0.28. The crystal is so anisotropic that the mean is only a rough guide, since Reuss's and Voigt's bounds put the shear modulus between 17.4 and 24.7 GPa."]}, "run_times": {"this_calculation": ["Our DFT code, PBE relaxation in a fixed cell for the elastic constants, 4 runs (11 atoms, 162 k-points): from 5 s (5 steps) to 6 s (6 steps) on 16 vCPUs (AMD EPYC), summing to 23 s.", "Our DFT code, PBE relaxation in a fixed cell for the elastic constants (11 atoms, 162 k-points, 4 steps): 5 s on 4 vCPUs (AMD EPYC).", "Together these used 6.5 vCPU-minutes."]}}